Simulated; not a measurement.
{"formula": "SrNiIrAs2", "space_group": "I-4m2", "property": "orbital make-up of the electronic states", "method": {"name": "r²SCAN, with Löwdin's projections of the states", "program": "our DFT code", "known_error": "In our tests on 61 crystals, our DFT code and VASP agreed within 0.05 eV on a centre and 1 point on a share nine times in ten, but another choice of orbitals often changes a share by 10 to 60% of itself, and typically moves a centre by 0.1 eV, or by 0.3 for an early metal's d and 0.7 for a metal's p."}, "notes": ["Our DFT code projects the states on free atoms' orbitals, made orthogonal by Löwdin's method, and our own script averages over energy, so counts and shares are approximate.", "A shell's centre is the mean energy of the middle 80% of its filled states, over all its element's atoms, and its marks are the means around their 10% and 90% points. Its count includes its share of the bonds, so a formally empty shell has one too.", "Energies are from the Fermi level, and states are counted down to −12 eV, or −17 for As 4s and As 4p. A shell may have gaps between its marks, so its centre is a mean and needn't be a level. Weight in a distant band can pull a mark far out, and the centre too.", "Densities of states are of both spins, and are converged to about 5%, except beside narrow peaks and in dips. Those at the Fermi level are averaged over about 0.1 eV, so beside a steep edge they take in its tail.", "The rest of the states lies in shells that aren't named, such as most elements' outer s, or in no orbital, as between the atoms. Most metals' empty p shells aren't projected on, so their neighbours' counts and shares take in part of that weight.", "The empty d shell of Sr is projected on for the shares, and not for the counts.", "The d shell of Sr is wide enough to take in part of the neighbours' states, so its weight at the Fermi level can be too high.", "These states are calculated without spin–orbit coupling, which would split Ir 5d.", "The remaining notes are on the crystal's structure and ground state.", "r²SCAN can give a metal moments that are too large, or that the real one lacks, and can choose the wrong order."], "caution": "The crystal's structure or ground state is in some doubt; see the notes after the results.", "values": {"filled_shells": {"Ni 3d": {"electrons_per_atom": 8.8, "centre_eV": -2.43, "lower_mark_eV": -4.2, "upper_mark_eV": -1.2}, "Ir 5d": {"electrons_per_atom": 8.0, "centre_eV": -3.55, "lower_mark_eV": -5.7, "upper_mark_eV": -1.2}, "As 4s": {"electrons_per_atom": 1.7, "centre_eV": -12.02, "lower_mark_eV": -13.0, "upper_mark_eV": -6.4}, "As 4p": {"electrons_per_atom": 3.9, "centre_eV": -4.36, "lower_mark_eV": -6.3, "upper_mark_eV": -1.1}}, "states_at_the_fermi_level_per_eV_per_atom": 0.56, "mean_states_per_eV_per_atom_in_ranges_from_the_fermi_level": {"−1.5 to 0 eV": 0.48, "−0.3 to 0 eV": 0.54, "0 to 0.3 eV": 0.65, "0 to 1.5 eV": 0.54}, "shares_at_the_fermi_level_percent": {"As 4p": 31, "Ir 5d": 24, "Ni 3d": 19, "Sr 4d": 16, "As 4s": 3, "the rest": 8}, "states_at_the_fermi_level_per_eV_per_atom_of_its_element": {"Sr 4d": 0.45, "Ni 3d": 0.53, "Ir 5d": 0.68, "As 4s": 0.038, "As 4p": 0.44}}, "structure": {"cell": {"a": 4.01, "c": 12.069}, "sites": [["Sr", "2a", 0, 0, 0], ["Ni", "2c", 0, 0.5, 0.25], ["Ir", "2d", 0, 0.5, 0.75], ["As", "4e", 0, 0, 0.3623]], "relaxed_in": "r²SCAN", "starting_structure": "a calculated one from the Alexandria database"}, "ground_state": {"method": "r²SCAN", "program": "our DFT code", "energy_above_hull_meV_per_atom": 67, "magnetic_order": "ferromagnetic", "kind_of_order_is_decided_in_this_method": false}, "notes_on_the_results": {"notes": ["Within 1.5 eV of the Fermi level the density of states, per eV and atom and averaged over about 0.1 eV, is highest (0.83) at +0.45 eV. It stays above half of that from −0.83 to +1.03 eV. Within 1.5 eV of the Fermi level it is lowest (0.31) at the upper end of that range.", "The remaining notes are on the crystal's structure and ground state.", "The magnetic order is undecided, since the lowest states are too close to rank with confidence."]}, "run_times": {"this_property": ["Our DFT code, r²SCAN single point with density of states, 2 runs (5 atoms, 9×9×9 k-mesh, 17×17×17 k-mesh for the density of states, spin-polarised): 43 s each on 16 vCPUs (AMD EPYC).", "Of these, the runs added for the analysis of the shells (methods run: r²SCAN) used 11 vCPU-minutes.", "Of these, the runs added for the analysis of the Fermi level (methods run: r²SCAN) used 11 vCPU-minutes.", "A calculation may also rest on runs that weren't added for it."]}}